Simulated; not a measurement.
{"material": "ScH₂ on AlGaAs₂(001)", "family": "metallic compounds on III–V and II–VI semiconductors", "design": {"semiconductor": "AlGaAs2", "face": "(001)", "contact": "ScH2"}, "name": "ScH₂ on AlGaAs₂(001)", "semiconductor": "AlGaAs2", "semiconductor_face": "(001)", "contact": "ScH2", "contact_structure": "relaxed from COD 9009038", "contact_space_group": "Fm-3m", "spin": "none, so any magnetic order is left out", "terminating_element": null, "segregated_element": null, "method": "Periodic cells of alternating semiconductor and contact, each with two interfaces and its own orientation of the contact, which takes the strain. The learned potential PET-MAD chose each cell's endings and arrangement. Our DFT code then relaxed all but the semiconductor's middle in r²SCAN (PAW, 480 eV). A barrier joins r²SCAN's Fermi level to the bulk's HSE06 band edges through the electrostatic potential in that middle, with spin–orbit coupling in the valence edge. It and the interface energy are means of the cell's two interfaces. The interface energy is against the bulk semiconductor and the strained contact, whose strain energy is the learned potential's, at the chemical potentials given, which are in the middle of any range that is left free, and against the pure element for any added atoms. That with no reservoir has each cell at the potentials that favour it least, of those that the two crystals allow with the difference between the two mixed elements held as given. A relaxation has settled once its forces are under 0.12 eV/Å and the next step promises under 0.03 eV, or once they are under 0.35 eV/Å and two steps have gained under 0.03 eV.", "check_against_measurements": {"summary": "This method failed its comparison with measurements on such contacts. Against 47 published barriers of cleanly laid contacts on III–V crystals, nearly all pure metals and two on an antimony-covered face, it was 0.30 eV off (root mean square), and 0.19 eV too low on average. The difference between two contacts on one crystal was 0.22 eV off, which is worse than the 0.17 eV of predicting none, though the difference between two semiconductors under one metal did beat that. These compounds, the ordered alloys and interface energies are unchecked. So these values are this method's, and aren't known to be a real contact's.", "properties": {}}, "notes": ["arsenic's chemical potential is against its layers as r²SCAN relaxed them, which lie much further apart than in grey arsenic", "every interface is clean and at 0 K; the search lets the outer 3 to 4 Å of each crystal mix, which for a reactive metal can take up most or all of the contact, as that may be only 11 Å thick", "the search is short and can miss the lowest arrangement, and the barriers have no image lowering or band bending", "the k-mesh is shifted to leave out the zone's centre, so states at a band's very edge aren't sampled; a negative barrier means that the Fermi level lies in the band, and its size is rough", "VASP supplied the band edges' small steps from the k-mesh to the true extrema, and the spin–orbit shift", "the two mixed elements' chemical potentials differ as the energies of formation of AlAs and GaAs do, or as nearly as the contact allows", "AlGaAs₂ is an ordered crystal, which stands for the alloy with equal parts", "a parent compound's calculated gap is 0.2 to 0.4 eV too narrow, so this crystal's is probably narrower than the real alloy's"], "caution": "Some of these results are doubtful; see the notes after them.", "electron_barrier_eV": 0.78, "hole_barrier_eV": 0.96, "hse06_band_gap_eV": 1.74, "interface_energy_J_per_m2": -0.01, "interface_energy_with_no_reservoir_J_per_m2": 0.98, "values_are": "means over the cells", "cells_without_a_result": 0, "barrier_standard_error_eV": 0.23, "barrier_standard_error_is": "from the difference between a cell's two interfaces", "chemical_potentials_against_the_elements_eV": {"Al": -0.79, "Ga": -0.45, "As": -0.45, "Sc": -1.14, "H": -0.57}, "cells": [{"contact_face": "(111)", "contact_strains_percent": [1.1, -2.7], "area_angstrom2": 48.4, "formula": "H44Al12As27Ga12Sc25", "electron_barrier_eV": 0.87, "hole_barrier_eV": 0.87, "interface_energy_J_per_m2": 0.19, "rough_electron_barriers_at_the_semiconductors_upper_and_lower_faces_from_the_field_in_its_middle_eV": [0.81, 0.93], "k_mesh": [6, 4, 1], "largest_force_eV_per_angstrom": 0.071, "relaxation_settled": true, "thickest_mixed_layer_angstrom": 0.0, "contact_atoms": 69, "contact_atoms_over_3.6_angstrom_from_the_semiconductors": 45, "structure_from_the_learned_potential": {"lattice_angstrom": [[4.015, 4.015, 0.0], [-8.029, 4.015, 0.0], [-5.082, 0.556, 37.67]], "species": ["H", "H", "H", "H", "H", "H", "H", "H", "H", "H", "Sc", "Sc", "Sc", "Sc", "Sc", "H", "H", "As", "As", "As", "Al", "Al", "Al", "As", "As", "As", "Ga", "Ga", "Ga", "As", "As", "As", "Al", "Al", "Al", "As", "As", "As", "Ga", "Ga", "Ga", "As", "As", "As", "Al", "Al", "Al", "As", "As", "As", "Ga", "Ga", "Ga", "As", "As", "As", "Al", "Al", "Al", "As", "As", "As", "Ga", "Ga", "Ga", "As", "As", "As", "H", "H", "Sc", "Sc", "Sc", "Sc", "Sc", "H", "H", "H", "H", "H", "H", "H", "H", "H", "H", "Sc", "Sc", "Sc", "Sc", "Sc", "H", "H", "H", "H", "H", "H", "H", "H", "H", "H", "Sc", "Sc", "Sc", "Sc", "Sc", "H", "H", "H", "H", "H", "H", "H", "H", "H", "H", "Sc", "Sc", "Sc", "Sc", "Sc"], "cartesian_positions_angstrom": [[-5.636, 5.264, -15.424], [-0.809, 0.435, -15.398], [-0.03, 3.642, -15.353], [-2.434, 6.047, -15.351], [-3.242, 2.846, -15.308], [-6.892, 3.884, -14.094], [1.858, 3.176, -14.075], [-3.8, 4.669, -13.986], [-1.448, 2.252, -13.915], [-0.579, 5.495, -13.905], [-5.662, 5.363, -13.41], [-0.65, 0.381, -13.355], [-0.016, 3.602, -13.303], [-2.458, 6.052, -13.282], [-3.308, 2.861, -13.231], [-4.269, 6.557, -12.707], [0.547, 1.808, -12.704], [-1.926, 4.079, -11.368], [-5.729, 3.84, -11.357], [1.745, 4.149, -11.332], [2.004, 2.028, -10.023], [-2.033, 2.078, -9.895], [-1.97, 5.985, -9.836], [0.02, 1.988, -8.56], [-4.044, 6.033, -8.549], [-3.997, 2.025, -8.444], [-4.022, 8.032, -7.109], [0.028, 3.992, -7.091], [-4.032, 4.044, -7.067], [-6.04, 4.02, -5.666], [2.02, 4.01, -5.665], [-1.998, 4.016, -5.678], [-2.007, 6.022, -4.256], [2.007, 2.007, -4.256], [-2.007, 2.007, -4.256], [0.0, 6.022, -2.844], [-4.015, 6.022, -2.844], [0.0, 2.007, -2.844], [-4.015, 4.015, -1.422], [0.0, 0.0, -1.422], [0.0, 4.015, -1.422], [-6.022, 4.015, 0.0], [2.007, 4.015, 0.0], [-2.007, 4.015, 0.0], [-2.007, 6.022, 1.411], [2.007, 2.007, 1.411], [-2.007, 2.007, 1.411], [0.0, 6.022, 2.822], [-4.015, 6.022, 2.822], [0.0, 2.007, 2.822], [-4.015, 4.015, 4.245], [0.0, 0.0, 4.245], [0.0, 4.015, 4.245], [-6.016, 4.003, 5.673], [2.007, 4.004, 5.684], [-2.012, 4.027, 5.671], [-2.042, 2.019, 7.059], [-5.992, 5.998, 7.084], [-2.009, 6.023, 7.096], [-0.017, 1.986, 8.418], [-4.028, 2.025, 8.532], [-3.992, 5.998, 8.547], [0.043, 3.969, 9.828], [-0.048, 0.028, 9.882], [-4.045, 4.005, 10.007], [-6.146, 4.258, 11.347], [-1.835, 3.72, 11.354], [1.949, 3.905, 11.365], [-3.851, 5.476, 12.712], [-0.573, 6.272, 12.726], [-0.883, 1.299, 13.22], [-0.056, 4.465, 13.272], [-5.646, 6.036, 13.303], [-2.423, 6.669, 13.358], [-3.391, 3.657, 13.381], [-4.295, 7.462, 13.92], [0.492, 2.582, 13.91], [-2.694, 1.794, 13.982], [-5.214, 4.157, 14.082], [-1.911, 4.877, 14.092], [-0.87, 1.229, 15.306], [-0.058, 4.435, 15.345], [-5.681, 6.046, 15.358], [-2.475, 6.826, 15.402], [-3.292, 3.623, 15.409], [-1.922, 4.963, 16.108], [-2.719, 1.758, 16.064], [-4.34, 7.403, 16.058], [-5.153, 4.18, 16.11], [0.482, 2.573, 16.04], [1.832, 3.914, 16.754], [-7.012, 4.728, 16.762], [-4.589, 2.306, 16.781], [-1.374, 3.103, 16.761], [-3.795, 5.531, 16.783], [-1.928, 4.974, 18.156], [-2.726, 1.759, 18.132], [-4.334, 7.387, 18.132], [-5.142, 4.175, 18.159], [0.487, 2.564, 18.123], [-3.793, 5.53, 18.844], [-4.592, 2.311, 18.836], [1.835, 3.912, 18.827], [-7.003, 4.722, 18.84], [-1.376, 3.107, 18.825], [-0.026, 4.456, 19.51], [-0.834, 1.244, 19.528], [-2.443, 6.872, 19.545], [-3.242, 3.659, 19.516], [-5.655, 6.066, 19.544], [-3.796, 5.529, 20.914], [-0.585, 6.325, 20.892], [1.844, 3.904, 20.899], [-6.996, 4.714, 20.914], [-1.374, 3.104, 20.884], [-5.654, 6.067, 21.63], [-2.454, 6.873, 21.616], [-0.013, 4.452, 21.558], [-0.823, 1.237, 21.599], [-3.244, 3.671, 21.562]]}, "structure_relaxed_in_r2scan": {"lattice_angstrom": [[4.015, 4.015, 0.0], [-8.029, 4.015, 0.0], [-5.064, 0.579, 37.637]], "species": ["H", "H", "H", "H", "H", "H", "H", "H", "H", "H", "Sc", "Sc", "Sc", "Sc", "Sc", "H", "H", "As", "As", "As", "Al", "Al", "Al", "As", "As", "As", "Ga", "Ga", "Ga", "As", "As", "As", "Al", "Al", "Al", "As", "As", "As", "Ga", "Ga", "Ga", "As", "As", "As", "Al", "Al", "Al", "As", "As", "As", "Ga", "Ga", "Ga", "As", "As", "As", "Al", "Al", "Al", "As", "As", "As", "Ga", "Ga", "Ga", "As", "As", "As", "H", "H", "Sc", "Sc", "Sc", "Sc", "Sc", "H", "H", "H", "H", "H", "H", "H", "H", "H", "H", "Sc", "Sc", "Sc", "Sc", "Sc", "H", "H", "H", "H", "H", "H", "H", "H", "H", "H", "Sc", "Sc", "Sc", "Sc", "Sc", "H", "H", "H", "H", "H", "H", "H", "H", "H", "H", "Sc", "Sc", "Sc", "Sc", "Sc"], "cartesian_positions_angstrom": [[-5.641, 5.257, -15.427], [-0.814, 0.425, -15.382], [-0.029, 3.637, -15.335], [-2.444, 6.042, -15.325], [-3.25, 2.834, -15.285], [-6.905, 3.867, -14.084], [1.852, 3.172, -14.068], [-3.796, 4.67, -13.96], [-1.446, 2.251, -13.896], [-0.577, 5.489, -13.861], [-5.68, 5.358, -13.444], [-0.649, 0.368, -13.363], [-0.013, 3.589, -13.306], [-2.474, 6.056, -13.283], [-3.308, 2.865, -13.245], [-4.283, 6.551, -12.723], [0.538, 1.8, -12.704], [-1.913, 4.078, -11.363], [-5.742, 3.853, -11.354], [1.75, 4.15, -11.314], [2.007, 2.025, -10.027], [-2.027, 2.081, -9.905], [-1.968, 5.986, -9.85], [0.022, 1.994, -8.551], [-4.041, 6.032, -8.542], [-3.994, 2.027, -8.44], [-4.02, 8.033, -7.113], [0.028, 3.996, -7.093], [-4.033, 4.044, -7.07], [-6.04, 4.02, -5.662], [2.021, 4.011, -5.661], [-1.999, 4.016, -5.674], [-2.007, 6.022, -4.256], [2.007, 2.007, -4.256], [-2.007, 2.007, -4.256], [0.0, 6.022, -2.844], [-4.015, 6.022, -2.844], [0.0, 2.007, -2.844], [-4.015, 4.015, -1.422], [0.0, 0.0, -1.422], [0.0, 4.015, -1.422], [-6.022, 4.015, 0.0], [2.007, 4.015, 0.0], [-2.007, 4.015, 0.0], [-2.007, 6.022, 1.411], [2.007, 2.007, 1.411], [-2.007, 2.007, 1.411], [0.0, 6.022, 2.822], [-4.015, 6.022, 2.822], [0.0, 2.007, 2.822], [-4.015, 4.015, 4.245], [0.0, 0.0, 4.245], [0.0, 4.015, 4.245], [-6.019, 4.002, 5.664], [2.005, 4.006, 5.675], [-2.015, 4.028, 5.663], [-2.047, 2.021, 7.064], [-6.004, 5.997, 7.085], [-2.017, 6.023, 7.103], [-0.025, 1.992, 8.421], [-4.033, 2.026, 8.532], [-4.007, 5.998, 8.542], [0.031, 3.973, 9.849], [-0.069, 0.025, 9.896], [-4.056, 4.008, 10.025], [-6.17, 4.239, 11.339], [-1.856, 3.717, 11.366], [1.937, 3.891, 11.369], [-3.838, 5.476, 12.705], [-0.568, 6.274, 12.741], [-0.896, 1.292, 13.253], [-0.065, 4.467, 13.299], [-5.626, 6.021, 13.321], [-2.408, 6.654, 13.388], [-3.387, 3.665, 13.442], [-4.297, 7.455, 13.912], [0.501, 2.572, 13.872], [-2.697, 1.781, 13.974], [-5.213, 4.155, 14.086], [-1.893, 4.88, 14.104], [-0.866, 1.228, 15.299], [-0.06, 4.434, 15.339], [-5.683, 6.037, 15.356], [-2.469, 6.822, 15.407], [-3.291, 3.616, 15.433], [-1.918, 4.969, 16.097], [-2.712, 1.753, 16.055], [-4.34, 7.407, 16.027], [-5.146, 4.188, 16.102], [0.486, 2.568, 16.016], [1.839, 3.916, 16.757], [-7.007, 4.737, 16.766], [-4.58, 2.309, 16.778], [-1.362, 3.103, 16.765], [-3.79, 5.542, 16.784], [-1.928, 4.976, 18.15], [-2.728, 1.76, 18.123], [-4.336, 7.387, 18.12], [-5.142, 4.178, 18.156], [0.488, 2.566, 18.107], [-3.783, 5.534, 18.838], [-4.588, 2.313, 18.834], [1.837, 3.917, 18.819], [-6.998, 4.723, 18.834], [-1.372, 3.112, 18.816], [-0.017, 4.464, 19.503], [-0.822, 1.254, 19.524], [-2.434, 6.883, 19.546], [-3.232, 3.668, 19.507], [-5.646, 6.075, 19.547], [-3.797, 5.542, 20.901], [-0.584, 6.335, 20.883], [1.85, 3.905, 20.879], [-6.992, 4.722, 20.897], [-1.367, 3.106, 20.874], [-5.644, 6.079, 21.641], [-2.448, 6.886, 21.63], [-0.014, 4.459, 21.557], [-0.81, 1.243, 21.594], [-3.241, 3.678, 21.554]]}}, {"contact_face": "(100)", "contact_strains_percent": [6.6, 6.6], "area_angstrom2": 64.5, "formula": "H50Al16As38Ga16Sc31", "electron_barrier_eV": 0.69, "hole_barrier_eV": 1.05, "interface_energy_J_per_m2": -0.21, "rough_electron_barriers_at_the_semiconductors_upper_and_lower_faces_from_the_field_in_its_middle_eV": [0.23, 1.16], "k_mesh": [4, 4, 1], "largest_force_eV_per_angstrom": 0.078, "relaxation_settled": true, "thickest_mixed_layer_angstrom": 2.2, "contact_atoms": 81, "contact_atoms_over_3.6_angstrom_from_the_semiconductors": 42, "structure_from_the_learned_potential": {"lattice_angstrom": [[8.029, 0.0, 0.0], [0.0, 8.029, 0.0], [-0.802, 1.571, 37.66]], "species": ["Sc", "Sc", "Sc", "Sc", "Sc", "H", "H", "H", "H", "H", "H", "H", "H", "H", "H", "Sc", "Sc", "Sc", "Sc", "Sc", "As", "As", "As", "As", "As", "Al", "Al", "Al", "Al", "As", "As", "As", "As", "Ga", "Ga", "Ga", "Ga", "As", "As", "As", "As", "Al", "Al", "Al", "Al", "As", "As", "As", "As", "Ga", "Ga", "Ga", "Ga", "As", "As", "As", "As", "Al", "Al", "Al", "Al", "As", "As", "As", "As", "Ga", "Ga", "Ga", "Ga", "As", "As", "As", "As", "Al", "Al", "Al", "Al", "As", "As", "As", "As", "Sc", "Ga", "Ga", "Ga", "Ga", "As", "As", "As", "As", "As", "Sc", "Sc", "Sc", "Sc", "Sc", "H", "H", "H", "H", "H", "H", "H", "H", "H", "H", "Sc", "Sc", "Sc", "Sc", "Sc", "H", "H", "H", "H", "H", "H", "H", "H", "H", "H", "Sc", "Sc", "Sc", "Sc", "Sc", "H", "H", "H", "H", "H", "H", "H", "H", "H", "H", "Sc", "Sc", "Sc", "Sc", "Sc", "H", "H", "H", "H", "H", "H", "H", "H", "H", "H"], "cartesian_positions_angstrom": [[2.006, 4.022, -15.361], [0.412, 7.222, -15.268], [3.6, 0.822, -15.263], [6.806, 2.41, -15.253], [5.236, 5.633, -15.252], [6.019, 4.02, -14.294], [2.001, 0.01, -14.286], [5.17, 1.615, -14.249], [6.868, 6.432, -14.246], [4.391, 7.247, -14.232], [7.644, 0.789, -14.232], [3.576, 4.807, -14.225], [0.432, 3.238, -14.224], [2.773, 2.478, -14.224], [1.234, 5.562, -14.221], [1.193, 1.602, -12.966], [2.822, 6.436, -12.962], [4.389, 3.219, -12.93], [7.657, 4.821, -12.924], [6.026, 0.002, -12.804], [6.81, 2.413, -12.083], [5.236, 5.629, -12.083], [3.536, 0.812, -11.924], [0.482, 7.233, -11.914], [2.006, 4.02, -11.575], [1.664, 5.924, -10.026], [2.355, 2.119, -10.029], [6.241, 2.734, -9.705], [5.81, 5.312, -9.709], [0.247, 1.996, -8.581], [3.774, 6.043, -8.58], [7.848, 5.994, -8.464], [4.2, 2.044, -8.468], [0.01, 0.028, -7.122], [4.01, 8.012, -7.121], [0.052, 3.975, -7.077], [3.967, 4.062, -7.078], [6.025, 0.0, -5.69], [6.025, 4.015, -5.685], [2.01, 0.001, -5.673], [2.01, 4.015, -5.618], [6.022, 6.022, -4.256], [6.022, 2.007, -4.256], [2.007, 6.022, -4.256], [2.007, 2.007, -4.256], [0.0, 6.022, -2.844], [0.0, 2.007, -2.844], [4.015, 6.022, -2.844], [4.015, 2.007, -2.844], [0.0, 0.0, -1.422], [0.0, 4.015, -1.422], [4.015, 0.0, -1.422], [4.015, 4.015, -1.422], [6.022, 0.0, 0.0], [6.022, 4.015, 0.0], [2.007, 0.0, 0.0], [2.007, 4.015, 0.0], [6.022, 6.022, 1.411], [6.022, 2.007, 1.411], [2.007, 6.022, 1.411], [2.007, 2.007, 1.411], [0.0, 6.022, 2.822], [0.0, 2.007, 2.822], [4.015, 6.022, 2.822], [4.015, 2.007, 2.822], [0.0, 0.0, 4.245], [0.0, 4.015, 4.245], [4.015, 0.0, 4.245], [4.015, 4.015, 4.245], [6.023, -0.004, 5.68], [6.022, 4.008, 5.711], [2.007, -0.006, 5.686], [2.008, 4.011, 5.691], [1.907, 1.992, 7.069], [2.104, 6.027, 7.076], [6.081, 6.031, 7.091], [5.961, 1.987, 7.094], [3.889, 2.178, 8.563], [0.117, 5.832, 8.568], [7.943, 1.759, 8.572], [4.102, 6.248, 8.574], [2.0, 4.003, 9.736], [7.205, 3.739, 9.835], [4.832, 4.258, 9.838], [3.959, 0.299, 10.138], [0.041, 7.704, 10.149], [2.006, 8.011, 11.643], [3.547, 4.719, 11.87], [0.463, 3.275, 11.869], [5.233, 1.503, 11.987], [6.81, 6.485, 12.0], [6.017, 3.996, 12.779], [7.639, 0.812, 12.956], [4.401, 7.181, 12.964], [2.811, 2.348, 12.985], [1.201, 5.646, 12.986], [6.833, 2.402, 14.176], [5.201, 5.585, 14.179], [1.208, 1.596, 14.19], [2.8, 6.398, 14.193], [2.005, 3.994, 14.203], [4.392, 3.17, 14.209], [7.645, 4.822, 14.208], [3.547, 0.741, 14.221], [0.463, 7.249, 14.221], [6.012, 8.009, 14.276], [6.829, 6.408, 15.236], [5.212, 1.58, 15.238], [0.395, 3.211, 15.292], [3.616, 4.777, 15.295], [2.006, 8.008, 15.354], [1.193, 1.592, 16.483], [5.223, 5.595, 16.462], [6.021, 8.006, 16.485], [2.002, 3.993, 16.483], [2.816, 6.39, 16.486], [6.811, 2.389, 16.462], [7.619, 4.794, 16.474], [3.62, 0.782, 16.49], [4.42, 3.188, 16.475], [0.386, 7.201, 16.489], [6.02, 3.99, 17.645], [2.81, 2.385, 17.657], [7.62, 0.78, 17.651], [4.421, 7.2, 17.651], [1.202, 5.595, 17.66], [6.817, 2.38, 18.823], [3.621, 0.777, 18.83], [0.394, 7.203, 18.824], [5.221, 5.592, 18.819], [2.007, 3.983, 18.825], [2.815, 6.399, 18.827], [7.617, 4.791, 18.823], [4.417, 3.183, 18.828], [1.199, 1.582, 18.825], [6.018, 8.005, 18.829], [3.618, 4.791, 19.988], [0.395, 3.181, 19.988], [5.218, 1.579, 20.002], [2.011, 8.008, 19.988], [6.819, 6.395, 19.99], [4.42, 3.182, 21.172], [0.398, 7.205, 21.157], [1.203, 1.576, 21.153], [5.217, 5.593, 21.161], [6.015, 8.001, 21.172], [2.007, 3.982, 21.157], [2.824, 6.404, 21.163], [6.817, 2.371, 21.18], [7.61, 4.779, 21.163], [3.616, 0.786, 21.181]]}, "structure_relaxed_in_r2scan": {"lattice_angstrom": [[8.029, 0.0, 0.0], [0.0, 8.029, 0.0], [-0.807, 1.576, 37.552]], "species": ["Sc", "Sc", "Sc", "Sc", "Sc", "H", "H", "H", "H", "H", "H", "H", "H", "H", "H", "Sc", "Sc", "Sc", "Sc", "Sc", "As", "As", "As", "As", "As", "Al", "Al", "Al", "Al", "As", "As", "As", "As", "Ga", "Ga", "Ga", "Ga", "As", "As", "As", "As", "Al", "Al", "Al", "Al", "As", "As", "As", "As", "Ga", "Ga", "Ga", "Ga", "As", "As", "As", "As", "Al", "Al", "Al", "Al", "As", "As", "As", "As", "Ga", "Ga", "Ga", "Ga", "As", "As", "As", "As", "Al", "Al", "Al", "Al", "As", "As", "As", "As", "Sc", "Ga", "Ga", "Ga", "Ga", "As", "As", "As", "As", "As", "Sc", "Sc", "Sc", "Sc", "Sc", "H", "H", "H", "H", "H", "H", "H", "H", "H", "H", "Sc", "Sc", "Sc", "Sc", "Sc", "H", "H", "H", "H", "H", "H", "H", "H", "H", "H", "Sc", "Sc", "Sc", "Sc", "Sc", "H", "H", "H", "H", "H", "H", "H", "H", "H", "H", "Sc", "Sc", "Sc", "Sc", "Sc", "H", "H", "H", "H", "H", "H", "H", "H", "H", "H"], "cartesian_positions_angstrom": [[2.004, 4.021, -15.372], [0.415, 7.219, -15.266], [3.6, 0.821, -15.264], [6.799, 2.406, -15.246], [5.25, 5.636, -15.244], [6.019, 4.019, -14.262], [2.007, 0.005, -14.268], [5.176, 1.61, -14.229], [6.871, 6.433, -14.226], [4.408, 7.256, -14.222], [7.638, 0.783, -14.221], [3.58, 4.808, -14.225], [0.436, 3.235, -14.223], [2.771, 2.47, -14.225], [1.246, 5.574, -14.224], [1.179, 1.596, -13.026], [2.838, 6.444, -13.022], [4.402, 3.234, -12.991], [7.645, 4.808, -12.992], [6.024, 0.006, -12.906], [6.796, 2.408, -12.066], [5.251, 5.633, -12.065], [3.526, 0.812, -11.923], [0.493, 7.23, -11.918], [2.009, 4.02, -11.586], [1.65, 5.925, -10.054], [2.366, 2.112, -10.056], [6.249, 2.747, -9.69], [5.795, 5.288, -9.69], [0.268, 1.975, -8.584], [3.747, 6.058, -8.583], [7.844, 6.002, -8.482], [4.2, 2.03, -8.483], [0.021, 0.012, -7.122], [3.995, 8.021, -7.121], [0.061, 3.977, -7.098], [3.954, 4.054, -7.098], [6.023, 0.0, -5.696], [6.022, 4.015, -5.697], [2.008, 0.0, -5.661], [2.008, 4.015, -5.622], [6.022, 6.022, -4.256], [6.022, 2.007, -4.256], [2.007, 6.022, -4.256], [2.007, 2.007, -4.256], [0.0, 6.022, -2.844], [0.0, 2.007, -2.844], [4.015, 6.022, -2.844], [4.015, 2.007, -2.844], [0.0, 0.0, -1.422], [0.0, 4.015, -1.422], [4.015, 0.0, -1.422], [4.015, 4.015, -1.422], [6.022, 0.0, 0.0], [6.022, 4.015, 0.0], [2.007, 0.0, 0.0], [2.007, 4.015, 0.0], [6.022, 6.022, 1.411], [6.022, 2.007, 1.411], [2.007, 6.022, 1.411], [2.007, 2.007, 1.411], [0.0, 6.022, 2.822], [0.0, 2.007, 2.822], [4.015, 6.022, 2.822], [4.015, 2.007, 2.822], [0.0, 0.0, 4.245], [0.0, 4.015, 4.245], [4.015, 0.0, 4.245], [4.015, 4.015, 4.245], [6.022, 0.0, 5.678], [6.021, 4.016, 5.705], [2.007, 0.001, 5.682], [2.008, 4.02, 5.665], [1.919, 2.016, 7.073], [2.091, 6.021, 7.083], [6.081, 6.037, 7.111], [5.969, 1.994, 7.108], [3.891, 2.159, 8.572], [0.119, 5.871, 8.587], [7.97, 1.804, 8.55], [4.08, 6.226, 8.558], [2.0, 4.005, 9.847], [7.206, 3.798, 9.843], [4.83, 4.222, 9.845], [3.98, 0.26, 10.167], [0.007, 7.774, 10.183], [2.009, 8.007, 11.643], [3.588, 4.697, 11.905], [0.421, 3.293, 11.899], [5.228, 1.505, 12.004], [6.813, 6.47, 12.027], [6.019, 3.991, 12.955], [7.608, 0.799, 13.034], [4.438, 7.185, 13.05], [2.807, 2.332, 13.047], [1.206, 5.653, 13.052], [6.83, 2.401, 14.213], [5.208, 5.578, 14.22], [1.2, 1.589, 14.203], [2.812, 6.398, 14.208], [2.006, 3.993, 14.209], [4.408, 3.162, 14.229], [7.632, 4.818, 14.233], [3.559, 0.73, 14.244], [0.454, 7.261, 14.245], [6.019, 8.01, 14.292], [6.829, 6.4, 15.315], [5.212, 1.584, 15.319], [0.398, 3.218, 15.352], [3.612, 4.769, 15.356], [2.007, 8.005, 15.407], [1.191, 1.593, 16.49], [5.221, 5.597, 16.481], [6.023, 8.008, 16.496], [2.004, 3.992, 16.495], [2.819, 6.392, 16.492], [6.821, 2.388, 16.48], [7.623, 4.796, 16.494], [3.625, 0.778, 16.499], [4.418, 3.187, 16.493], [0.387, 7.206, 16.498], [6.022, 3.991, 17.64], [2.81, 2.388, 17.644], [7.621, 0.775, 17.649], [4.418, 7.207, 17.644], [1.2, 5.598, 17.654], [6.817, 2.388, 18.797], [3.622, 0.784, 18.8], [0.389, 7.207, 18.793], [5.22, 5.596, 18.796], [2.007, 3.984, 18.791], [2.818, 6.405, 18.796], [7.618, 4.791, 18.791], [4.417, 3.188, 18.797], [1.201, 1.585, 18.797], [6.018, 8.006, 18.798], [3.616, 4.798, 19.92], [0.397, 3.183, 19.924], [5.217, 1.584, 19.934], [2.009, 8.012, 19.914], [6.818, 6.398, 19.925], [4.414, 3.19, 21.097], [0.399, 7.209, 21.078], [1.203, 1.583, 21.08], [5.215, 5.598, 21.093], [6.018, 8.007, 21.098], [2.008, 3.988, 21.078], [2.826, 6.412, 21.09], [6.818, 2.376, 21.105], [7.608, 4.78, 21.088], [3.613, 0.788, 21.103]]}}], "notes_on_the_results": {"notes": ["in cells 1 and 2 the two interfaces together are rich in the semiconductor's anions, as the search could choose among a face's endings and add atoms; a real contact with fewer to draw on could have another barrier", "in 1 of its 2 cells the two crystals have mixed, so the interface isn't abrupt: the barrier there is that of the mixed layer found, and not of the contact's own crystal and face, and the interface energy includes the heat of that reaction, as far as this thin cell and short search let it go", "the search could add or remove atoms at the chemical potentials given, as if from a reservoir, and the interface energy includes what that gained; had the two crystals been their only source, with pure elements left over or the alloy's proportions shifted, the same cells would give 0.98 J/m², or less if those elements reacted in turn", "along (001) this ordered alloy is a stack of pure planes, and the search tried only three of each face's four endings, so which parent compound's layer meets the contact, and a surplus of up to a plane, may come from that limit or from only a slight preference"]}, "run_times": ["structure search with the learned potential PET-MAD, 3 runs (120 to 242 atoms): 917 to 1,176 s each on 16 vCPUs (AMD EPYC, Intel Xeon).", "r²SCAN relaxation in our DFT code, 2 runs (120 to 151 atoms): 137 to 263 s each on 16 vCPUs (AMD EPYC, Intel Xeon).", "r²SCAN single point in our DFT code (120 atoms): 275 s on 16 vCPUs (AMD EPYC).", "r²SCAN single point in our DFT code (151 atoms): 178 s on 16 vCPUs (AMD EPYC)."]}